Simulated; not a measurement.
{"formula": "Na2Tl3InI6", "space_group": "C2/m", "property": "orbital make-up of the electronic states", "method": {"name": "r²SCAN+rVV10, with Löwdin's projections of the states", "program": "our DFT code", "known_error": "In our tests on 61 crystals, our DFT code and VASP agreed within 0.05 eV on a centre and 1 point on a share nine times in ten, but another choice of orbitals often changes a share by 10 to 60% of itself, and typically moves a centre by 0.1 eV, or by 0.3 for an early metal's d and 0.7 for a metal's p."}, "notes": ["Our DFT code projects the states on free atoms' orbitals, made orthogonal by Löwdin's method, and our own script averages over energy, so counts and shares are approximate.", "A shell's centre is the mean energy of the middle 80% of its filled states, over all its element's atoms, and its marks are the means around their 10% and 90% points. Its count includes its share of the bonds, so a formally empty shell has one too.", "Energies are from the valence-band top, and states are counted down to −17 eV. A shell may have gaps between its marks, so its centre is a mean and needn't be a level. Weight in a distant band can pull a mark far out, and the centre too.", "The shares of the highest filled and the lowest empty state are means over any states that are degenerate with them. Those within 0.3 eV can differ, since a flatter band nearby can outweigh that state.", "The rest of the states lies in shells that aren't named, such as most elements' outer s, or in no orbital, as between the atoms. Most metals' empty p shells aren't projected on, so their neighbours' counts and shares take in part of that weight.", "These states are calculated without spin–orbit coupling, which would split I 5p, In 5p and Tl 6p.", "The remaining notes are on the crystal's structure and ground state.", "Without spin–orbit coupling, the gap in r²SCAN+rVV10 of a halide of Tl or Pb is typically about 10% too narrow.", "With spin–orbit coupling a gap in r²SCAN+rVV10 is usually too narrow, so it needn't be nearer the real one than the gap without."], "values": {"filled_shells": {"Tl 6s": {"electrons_per_atom": 2.0, "centre_eV": -4.82, "lower_mark_eV": -5.7, "upper_mark_eV": -1.3}, "Tl 6p": {"electrons_per_atom": 0.9, "centre_eV": null, "lower_mark_eV": null, "upper_mark_eV": -1.8}, "In 5s": {"electrons_per_atom": 1.9, "centre_eV": -2.95, "lower_mark_eV": -4.9, "upper_mark_eV": -0.3}, "In 5p": {"electrons_per_atom": 1.0, "centre_eV": null, "lower_mark_eV": null, "upper_mark_eV": -1.8}, "I 5p": {"electrons_per_atom": 5.4, "centre_eV": -2.36, "lower_mark_eV": -3.9, "upper_mark_eV": -1.4}}, "shares_within_0.3_eV_of_the_valence_band_top_percent": {"I 5p": 52, "In 5s": 33, "Tl 6s": 8, "Tl 6p": 4, "In 5p": 1, "the rest": 2}, "shares_within_0.3_eV_of_the_conduction_band_bottom_percent": {"Tl 6p": 49, "In 5p": 28, "I 5p": 6, "the rest": 16}, "shares_of_the_highest_filled_state_percent": {"I 5p": 55, "In 5s": 32, "Tl 6s": 10, "Tl 6p": 2, "the rest": 2}, "shares_of_the_lowest_empty_state_percent": {"Tl 6p": 50, "In 5p": 29, "I 5p": 4, "the rest": 16}}, "structure": {"cell": {"a": 20.875, "b": 4.738, "c": 9.673, "beta": 103.78}, "sites": [["Na", "4i", 0.3295, 0, 0.1619], ["Tl", "2a", 0, 0, 0], ["Tl", "4i", 0.3372, 0, 0.6684], ["In", "2c", 0, 0, 0.5], ["I", "4i", 0.1698, 0, 0.6044], ["I", "4i", 0.1721, 0, 0.071], ["I", "4i", 0.4878, 0, 0.246]], "relaxed_in": "r²SCAN+rVV10", "starting_structure": "a calculated one from the Alexandria database"}, "ground_state": {"method": "r²SCAN+rVV10", "program": "our DFT code", "energy_above_hull_meV_per_atom": 29, "magnetic_order": "none"}, "notes_on_the_results": {"notes": ["Part of Tl 6p lies far down, among the s bands, which pull its lower mark down to −12.6 eV, and can pull its centre too, which comes out at −4.17 eV, so neither is given as a value.", "Part of In 5p lies far down, among the s bands, which pull its lower mark down to −12.7 eV, and can pull its centre too, which comes out at −4.12 eV, so neither is given as a value."]}, "run_times": {"this_property": ["Our DFT code, r²SCAN+rVV10 single point with density of states (12 atoms, 108 k-points, 864-point k-mesh for the density of states): 1.9 min on 16 vCPUs (Intel Xeon)."]}}